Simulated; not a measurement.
{"material": "amorphous SiO₂/largely crystalline HfO₂ with an oxide layer of 75% Yb and 25% Ta", "family": "dipole layers between amorphous silica and largely crystalline hafnia", "design": {"dopant": "Yb", "codopant": "Ta", "share": 25}, "added_cations_1e14_per_cm2": {"Ta": 1.81, "Yb": 5.44}, "method": "Learned potentials made this structure. NEP89 quenched the two films, and PET-MAD relaxed them, and then, with every mass set to 25 u, melted the middle of the stack at 5000 K, held it at 3200 K for 4.5 ps, cooled it to 1400 K in 9 ps and then to 100 K, and relaxed it. r²SCAN in VASP at 420 eV (PAW, Γ point, dipole correction) then relaxed it for up to 12 steps, towards 0.12 eV/Å. Atoms tagged 0 stayed where the potentials put them, and those tagged 2 moved as one body. A threshold shift is the vacuum step of a blank, which is the same stack with a layer of HfO₂, less this stack's. The learned potential is poor for open 4f shells, so it melted Lu in place of Yb, and only the DFT relaxation tells the two apart. There Yb is trivalent, with its 4f electrons held in the core, so their levels are left out of the gap. Our DFT code has no PAW file of Eu, Gd or Yb with 4f in the core, so VASP calculated these cells. The undoped ones are our DFT code's.", "check_against_measurements": "This method missed its check: for six elements, differences between mean shifts were 0.32 V off, where 0.25 was allowed and predicting no change gives 0.44. That supports a large change's direction, and not its size. The other quantities are unchecked. No measured shift was compared for Yb.", "limits": "There is no silicon channel, gate metal or fixed charge, and the layer was put at the interface by hand. The potentials have no explicit long-range electrostatics. PET-MAD's energies favour large dipoles more than r²SCAN's do, so it probably exaggerates differences between layers. The slab's free faces can set its gap. The melt's height is fixed by an assumed volume for each oxide, which the added thickness mostly repeats.", "note": "This is one small glass. Its step scatters from glass to glass by 0.6 to 1.2 V, depending on the layer, so only the mean of many is a prediction. A state's shares are of its weight inside VASP's PAW spheres, and another division would give other shares.", "zero_of_the_shifts": "The blank only adds HfO₂ to HfO₂, which should shift nothing, yet its vacuum step lies 0.26 ± 0.05 V from that of the stack with no layer, for an unknown cause. So the zero of these shifts is unsure by about that much, and those from the blank were mostly more negative than the measured ones.", "threshold_shift_of_all_cells_V": {"mean": 0.003, "standard_error": 0.075, "cells": 128, "mean_from_the_stack_with_no_layer": 0.268}, "r2SCAN": {"vacuum_step_hafnia_less_silica_eV": -1.493, "slab_gap_eV": 3.928, "highest_filled_state_shares": {"O": 0.93, "Si": 0.01, "Hf": 0.0, "Ta": 0.0, "Yb": 0.06}, "lowest_empty_state_shares": {"O": 0.14, "Si": 0.0, "Hf": 0.19, "Ta": 0.55, "Yb": 0.11}, "threshold_shift_V": -0.13, "largest_force_left_eV_per_angstrom": 0.233, "dopants": {"Ta": {"effective_coordination_number": 4.57, "oxygen_bond_angstrom": 1.928, "share_of_its_oxygens_on_Si": 0.0, "share_of_its_oxygens_on_Hf": 0.8}, "Yb": {"effective_coordination_number": 5.41, "oxygen_bond_angstrom": 2.213, "share_of_its_oxygens_on_Si": 0.4, "share_of_its_oxygens_on_Hf": 0.56}}, "Si_O_Si_bridges": 43, "oxygens_on_one_Si": 10, "O_O_bonds": 0}, "structure_from_the_learned_potentials": {"cell_angstrom": [10.5, 10.5, 29.0], "elements": "O Si O Si O O O Si Si Si Si O O O O O O O Si O O O O O O O O Si Si O O O Si Si Si Si O O O O O Si O Si Si O O Si O O O Si Si Si O O Si O O O O O O O O O O Si Si O O Si O O O O Hf O Hf O Hf O O O O O O O Hf O O O O Hf O Hf Hf Hf Hf Hf O O O O O O O O Hf Hf O O O O O O O O Hf Hf O O Hf O Hf O O Hf O Hf O Hf O O Hf O Hf O Hf Hf O Hf O O O Ta Yb Yb O O O O O O O O O O O Yb O O Yb Ta Yb Yb", "tags": "1110001101110111100011001101110100101100111100011110000000010000010000011221121111111212211212212211222212111121112221121222222221121121221211221111111111111111111111", "positions_angstrom": [[4.516, 3.482, 12.257], [3.367, 2.359, 11.992], [7.355, 2.222, 10.294], [8.991, 2.382, 6.268], [5.299, 9.043, 7.167], [9.316, 6.219, 5.182], [10.392, 2.887, 9.616], [8.389, 10.152, 13.222], [4.609, 7.704, 7.75], [1.326, 4.35, 12.795], [8.059, 2.14, 11.79], [1.264, 0.58, 10.316], [9.418, 9.768, 7.529], [9.49, 9.756, 12.112], [6.948, 5.628, 9.605], [2.442, 5.491, 13.083], [4.34, 5.119, 9.442], [3.86, 3.095, 8.055], [1.38, 1.75, 6.627], [6.755, 5.609, 5.174], [1.913, 2.869, 12.494], [4.921, 7.62, 9.314], [10.026, 8.776, 5.181], [5.055, 3.831, 5.915], [8.947, 0.369, 14.56], [9.128, 0.673, 9.47], [8.08, 2.36, 7.622], [5.44, 6.196, 9.977], [0.316, 4.387, 10.022], [0.653, 7.746, 12.297], [10.437, 7.407, 7.379], [9.65, 1.828, 11.733], [5.292, 5.45, 5.848], [2.692, 6.386, 6.199], [2.636, 0.969, 9.374], [8.342, 5.941, 8.808], [5.24, 6.432, 11.513], [9.736, 5.444, 9.462], [0.071, 2.704, 6.54], [8.96, 0.892, 5.563], [1.872, 4.434, 9.585], [10.334, 1.404, 10.286], [0.294, 4.685, 11.604], [9.934, 8.298, 11.461], [9.948, 10.167, 6.031], [8.339, 5.241, 7.367], [8.464, 3.611, 5.349], [7.76, 1.383, 8.906], [7.599, 8.817, 13.67], [3.275, 10.196, 16.604], [7.35, 0.782, 12.541], [4.161, 2.634, 6.533], [5.199, 0.071, 7.682], [8.218, 5.172, 5.748], [0.951, 0.298, 6.028], [2.693, 2.35, 5.861], [10.4, 7.28, 5.749], [2.547, 5.174, 7.292], [3.906, 0.121, 8.66], [10.239, 8.539, 9.863], [8.208, 7.57, 8.648], [5.4, 6.366, 7.215], [3.919, 6.022, 5.164], [6.625, 0.3, 8.389], [1.715, 1.569, 8.19], [3.407, 1.906, 10.446], [4.995, 1.237, 6.556], [9.597, 8.398, 8.379], [3.162, 4.442, 8.62], [3.12, 7.67, 7.093], [1.366, 6.71, 5.347], [7.997, 7.265, 13.278], [10.242, 0.532, 17.794], [1.888, 9.591, 23.831], [1.889, 6.093, 23.836], [8.378, 2.301, 19.398], [3.835, 4.422, 19.656], [1.886, 2.59, 23.832], [5.665, 0.179, 16.574], [10.444, 6.044, 20.041], [4.044, 0.884, 19.826], [2.772, 6.223, 19.868], [3.035, 2.6, 19.685], [5.425, 6.046, 20.062], [5.28, 4.164, 18.078], [4.293, 4.343, 21.822], [9.218, 3.396, 15.955], [9.542, 4.348, 21.821], [3.039, 7.842, 23.407], [5.14, 1.187, 18.18], [0.355, 9.624, 20.154], [9.546, 7.841, 21.822], [7.963, 7.193, 18.686], [3.035, 0.841, 23.404], [6.814, 0.844, 22.018], [9.578, 4.115, 19.673], [0.453, 9.591, 22.302], [5.704, 6.092, 22.306], [4.097, 7.965, 19.657], [9.417, 8.084, 19.712], [9.539, 0.847, 21.819], [1.568, 4.343, 22.017], [9.579, 9.595, 23.77], [9.577, 2.595, 23.772], [1.106, 5.944, 16.206], [9.581, 6.093, 23.778], [6.777, 6.257, 13.582], [2.374, 8.33, 14.88], [1.334, 6.174, 18.283], [9.379, 1.412, 16.158], [6.818, 4.344, 22.016], [0.24, 4.347, 18.052], [0.203, 2.545, 20.238], [2.718, 7.799, 17.748], [4.289, 0.842, 21.822], [7.14, 6.092, 23.835], [4.33, 9.594, 23.78], [9.145, 6.622, 14.274], [6.657, 2.656, 18.553], [8.285, 0.843, 23.404], [5.303, 9.553, 20.214], [4.33, 6.09, 23.775], [8.289, 7.842, 23.406], [1.573, 7.842, 22.016], [3.035, 4.34, 23.406], [7.137, 2.595, 23.833], [6.82, 7.841, 22.018], [5.7, 2.594, 22.306], [7.139, 9.591, 23.832], [9.565, 0.726, 19.731], [0.178, 7.906, 18.148], [5.701, 9.592, 22.307], [2.884, 3.377, 15.534], [7.38, 1.311, 16.933], [0.45, 2.593, 22.303], [0.842, 1.798, 15.713], [8.287, 4.343, 23.405], [1.564, 0.842, 22.015], [0.841, 3.927, 16.06], [0.452, 6.094, 22.306], [5.603, 2.573, 20.223], [4.34, 4.548, 16.268], [4.295, 7.848, 21.825], [4.327, 2.592, 23.774], [5.185, 7.513, 17.971], [3.731, 8.112, 16.095], [0.911, 6.838, 14.159], [1.447, 9.627, 18.024], [5.376, 8.941, 15.649], [0.414, 4.428, 14.133], [2.919, 9.752, 19.494], [2.915, 4.826, 17.788], [8.307, 9.729, 19.633], [5.016, 1.427, 15.319], [7.619, 3.268, 12.859], [6.742, 5.613, 16.522], [3.759, 1.195, 13.055], [4.12, 6.316, 15.397], [5.645, 4.016, 14.728], [2.823, 1.223, 15.06], [8.591, 7.364, 11.747], [7.664, 4.553, 18.951], [4.683, 5.513, 13.18], [6.564, 6.112, 18.308], [7.829, 4.812, 14.796], [5.744, 2.249, 13.522]]}, "structure_after_r2SCAN": {"cell_angstrom": [10.5, 10.5, 29.0], "elements": "O Si O Si O O O Si Si Si Si O O O O O O O Si O O O O O O O O Si Si O O O Si Si Si Si O O O O O Si O Si Si O O Si O O O Si Si Si O O Si O O O O O O O O O O Si Si O O Si O O O O Hf O Hf O Hf O O O O O O O Hf O O O O Hf O Hf Hf Hf Hf Hf O O O O O O O O Hf Hf O O O O O O O O Hf Hf O O Hf O Hf O O Hf O Hf O Hf O O Hf O Hf O Hf Hf O Hf O O O Ta Yb Yb O O O O O O O O O O O Yb O O Yb Ta Yb Yb", "tags": "1110001101110111100011001101110100101100111100011110000000010000010000011221121111111212211212212211222212111121112221121222222221121121221211221111111111111111111111", "positions_angstrom": [[4.588, 3.349, 12.296], [3.42, 2.251, 11.99], [7.39, 2.112, 10.347], [8.991, 2.382, 6.268], [5.299, 9.043, 7.167], [9.316, 6.219, 5.182], [10.395, 2.848, 9.638], [8.49, 9.957, 13.225], [4.609, 7.704, 7.75], [1.343, 4.192, 12.78], [8.142, 1.983, 11.816], [1.299, 0.52, 10.287], [9.418, 9.768, 7.529], [9.548, 9.614, 12.066], [6.942, 5.636, 9.609], [2.486, 5.296, 13.125], [4.335, 5.114, 9.453], [3.86, 3.095, 8.055], [1.38, 1.75, 6.627], [6.755, 5.609, 5.174], [1.946, 2.739, 12.435], [4.913, 7.609, 9.319], [10.026, 8.776, 5.181], [5.055, 3.831, 5.915], [9.135, 0.078, 14.572], [9.159, 0.639, 9.441], [8.08, 2.36, 7.622], [5.434, 6.189, 9.996], [0.315, 4.354, 10.019], [0.772, 7.661, 12.333], [10.437, 7.407, 7.379], [9.729, 1.695, 11.742], [5.292, 5.45, 5.848], [2.692, 6.386, 6.199], [2.649, 0.953, 9.361], [8.342, 5.941, 8.808], [5.223, 6.396, 11.544], [9.724, 5.404, 9.465], [0.071, 2.704, 6.54], [8.96, 0.892, 5.563], [1.865, 4.408, 9.57], [10.376, 1.346, 10.263], [0.321, 4.623, 11.611], [10.053, 8.166, 11.45], [9.948, 10.167, 6.031], [8.339, 5.241, 7.367], [8.464, 3.611, 5.349], [7.781, 1.355, 8.903], [7.677, 8.61, 13.615], [3.498, 9.878, 16.61], [7.453, 0.629, 12.603], [4.161, 2.634, 6.533], [5.199, 0.071, 7.682], [8.218, 5.172, 5.748], [0.951, 0.298, 6.028], [2.693, 2.35, 5.861], [10.4, 7.28, 5.749], [2.547, 5.174, 7.292], [3.906, 0.121, 8.66], [10.305, 8.449, 9.846], [8.208, 7.57, 8.648], [5.4, 6.366, 7.215], [3.919, 6.022, 5.164], [6.625, 0.3, 8.389], [1.715, 1.569, 8.19], [3.447, 1.868, 10.431], [4.995, 1.237, 6.556], [9.597, 8.398, 8.379], [3.162, 4.442, 8.62], [3.12, 7.67, 7.093], [1.366, 6.71, 5.347], [8.127, 7.062, 13.244], [10.491, 0.066, 17.734], [2.184, 9.199, 23.782], [2.185, 5.701, 23.786], [8.818, 1.906, 18.886], [4.144, 4.112, 19.63], [2.182, 2.199, 23.782], [5.772, -0.129, 16.492], [10.744, 5.644, 20.005], [4.352, 0.51, 19.795], [3.049, 5.867, 19.851], [3.41, 2.257, 19.71], [5.689, 5.636, 20.049], [5.569, 3.816, 17.956], [4.589, 3.952, 21.773], [9.368, 3.038, 15.952], [9.838, 3.957, 21.771], [3.335, 7.45, 23.358], [5.37, 0.86, 18.128], [0.652, 9.27, 20.099], [9.842, 7.449, 21.773], [8.23, 6.801, 18.78], [3.331, 0.45, 23.355], [7.11, 0.452, 21.969], [9.834, 3.732, 19.607], [0.749, 9.199, 22.253], [6.0, 5.701, 22.257], [4.388, 7.594, 19.628], [9.704, 7.71, 19.696], [9.835, 0.456, 21.77], [1.864, 3.952, 21.968], [9.875, 9.203, 23.721], [9.873, 2.204, 23.722], [1.339, 5.592, 16.181], [9.877, 5.701, 23.728], [6.951, 5.985, 13.509], [2.535, 8.063, 14.9], [1.586, 5.79, 18.26], [9.538, 1.06, 16.216], [7.114, 3.953, 21.967], [0.481, 3.989, 17.997], [0.43, 2.161, 20.207], [2.984, 7.434, 17.755], [4.585, 0.451, 21.772], [7.436, 5.701, 23.785], [4.626, 9.202, 23.73], [9.288, 6.461, 14.256], [6.921, 2.294, 18.455], [8.581, 0.452, 23.354], [5.607, 9.158, 20.169], [4.626, 5.699, 23.726], [8.585, 7.45, 23.356], [1.869, 7.451, 21.966], [3.331, 3.949, 23.356], [7.433, 2.203, 23.783], [7.116, 7.45, 21.968], [5.996, 2.202, 22.256], [7.435, 9.2, 23.783], [9.842, 0.356, 19.676], [0.446, 7.517, 18.133], [5.997, 9.2, 22.257], [2.984, 3.052, 15.484], [7.496, 0.941, 16.773], [0.746, 2.202, 22.253], [0.982, 1.487, 15.699], [8.583, 3.952, 23.356], [1.86, 0.45, 21.966], [0.924, 3.601, 15.981], [0.748, 5.702, 22.257], [6.018, 2.121, 20.177], [4.431, 4.172, 16.236], [4.591, 7.457, 21.775], [4.623, 2.201, 23.725], [5.443, 7.077, 17.947], [3.924, 7.767, 16.084], [1.032, 6.65, 14.162], [1.706, 9.239, 18.045], [5.571, 8.59, 15.649], [0.405, 4.188, 14.112], [3.232, 9.385, 19.477], [3.174, 4.462, 17.815], [8.607, 9.354, 19.665], [5.09, 1.128, 15.259], [7.718, 3.101, 12.896], [7.276, 5.341, 16.5], [3.808, 1.055, 13.018], [4.289, 5.973, 15.393], [5.819, 3.78, 14.768], [2.921, 0.888, 15.024], [8.744, 7.178, 11.724], [7.891, 4.14, 19.027], [4.823, 5.342, 13.189], [6.867, 5.721, 18.255], [8.109, 4.544, 14.681], [5.816, 2.07, 13.53]]}, "run_times": ["melt and quench of 2 cells with the learned potential PET-MAD, 64 runs (166 atoms): 2,061 to 5,567 s each on 4 vCPUs (AMD EPYC, Intel Xeon).", "r²SCAN relaxation in VASP, 128 runs (166 atoms): 935 to 7,889 s each on 16 vCPUs (AMD EPYC, Intel Xeon).", "HSE06 single point in VASP, 4 runs (166 atoms): 1,552 to 1,945 s each on 16 vCPUs (AMD EPYC)."]}